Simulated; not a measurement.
{"formula": "Hf2ZrNi4Bi2Sb2", "space_group": "I-42m", "property": "lattice thermal conductivity", "of": {"temperature_K": 300}, "method": {"name": "the phonons' Boltzmann equation with three-phonon, four-phonon and isotope scattering, and wave-like tunnelling between branches, on forces from r²SCAN", "program": "The DFT code, phono3py 4.13 and FourPhonon 1.3, with our own scripts for the force constants", "known_error": "In our test of r²SCAN near 300 K on 44 crystals that are bonded in three dimensions, it lay typically 13% above single crystals' measured values and 50% above polycrystals', and one in ten was off by a factor of 2."}, "notes": ["Hf and Zr are ordered here on sites with like surroundings, over which a real sample may mix them at random. The conductivity is the ordered model's. Scattering by disorder is left out, so the disordered alloy's may be several times lower, above all where it mixes unlike masses.", "The conductivity is a mean over directions, for the perfect lattice as it is at 0 K, whether or not that survives to this temperature.", "The force constants were fitted to the forces in 126 randomly displaced supercells, with Born charges found by perturbation theory with r²SCAN.", "The strongest bonds set the cubic forces' share, which says little of a loosely held atom.", "The carriers' medians are weighted by the heat that each mode carries, and that of the free path needn't be the product of the other two. These medians follow whichever modes still carry the heat, so more scattering can raise them.", "Branches are counted from the lowest at each wavevector.", "The phonons' mesh has 810 wavevectors, and a listed mode's share of the heat is that of all its equivalent wavevectors together. The modes nearest Γ also stand for the longer waves that the mesh misses, so their shares, and those of the lowest frequencies, depend on the mesh.", "Tunnelling between branches is in the conductivity, and is left out of the shares of the heat and of the medians.", "Wavevectors q are in the reciprocal axes of the conventional cell.", "The vibrations are calculated without spin–orbit coupling, which can shift them with such heavy atoms.", "The remaining notes are on the crystal's structure and ground state.", "Without spin–orbit coupling, the gap in r²SCAN of a compound of Pb, Bi or Po can be far wider than the real one, as it is in PbTe and Bi₂Te₃."], "values": {"conductivity_W_per_m_K": 7.4, "conductivity_by_axis_W_per_m_K": {"a": 7.4, "b": 7.4, "c": 7.4}, "isotopically_pure_conductivity_W_per_m_K": 7.5, "conductivity_in_100_nm_grains_W_per_m_K": 3.9, "conductivity_by_axis_within_one_100_nm_grain_W_per_m_K": {"a": 3.9, "b": 3.9, "c": 3.8}, "frequency_below_which_heat_is_carried_in_100_nm_grains_cm-1": {"50%": 60, "90%": 139}, "percent_of_heat_by_the_lowest_three_branches_in_100_nm_grains": 59, "lattice_thermal_diffusivity_mm2_per_s": 3.9, "isochoric_heat_capacity_MJ_per_m3_K": 1.91, "heat_carriers": {"median_free_path_nm": 99, "median_speed_km_per_s": 2.3, "median_lifetime_ps": 37, "percent_of_heat_capacity_that_carries_half_the_heat": 0.82}, "frequency_below_which_heat_is_carried_cm-1": {"50%": 44, "90%": 110}, "percent_of_heat_by_frequency_cm-1": {"0 to 20": 5, "20 to 40": 39, "40 to 60": 27, "60 to 80": 6, "80 to 100": 10, "100 to 120": 4, "120 to 140": 3, "140 to 160": 2, "over 160": 3}, "percent_of_heat_by_branch": {"1": 23, "2": 25, "3": 29, "4": 2, "5": 5, "6": 2, "7 to 33": 14}, "modes_that_carry_the_most_heat": [{"branch": 3, "at": "q = (1/9, 0, 1/5)", "equivalent_wavevectors": 8, "frequency_cm-1": 36, "speed_km_per_s": 4.2, "lifetime_ps": 80, "percent_of_heat": 5.3}, {"branch": 3, "at": "q = (1/9, 0, 0)", "equivalent_wavevectors": 4, "frequency_cm-1": 28, "speed_km_per_s": 4.4, "lifetime_ps": 99, "percent_of_heat": 4.6}, {"branch": 3, "at": "q = (1/9, 1/9, 1/5)", "equivalent_wavevectors": 8, "frequency_cm-1": 44, "speed_km_per_s": 4.0, "lifetime_ps": 57, "percent_of_heat": 3.2}, {"branch": 3, "at": "q = (0, 0, 1/5)", "equivalent_wavevectors": 2, "frequency_cm-1": 25, "speed_km_per_s": 4.4, "lifetime_ps": 140, "percent_of_heat": 2.9}, {"branch": 2, "at": "q = (1/9, 0, 1/5)", "equivalent_wavevectors": 8, "frequency_cm-1": 22, "speed_km_per_s": 2.6, "lifetime_ps": 100, "percent_of_heat": 2.6}, {"branch": 3, "at": "q = (1/9, 1/9, 0)", "equivalent_wavevectors": 4, "frequency_cm-1": 38, "speed_km_per_s": 4.2, "lifetime_ps": 74, "percent_of_heat": 2.6}, {"branch": 1, "at": "q = (1/9, 0, 1/5)", "equivalent_wavevectors": 8, "frequency_cm-1": 20, "speed_km_per_s": 2.4, "lifetime_ps": 100, "percent_of_heat": 2.3}, {"branch": 1, "at": "q = (1/9, 0, 0)", "equivalent_wavevectors": 4, "frequency_cm-1": 15, "speed_km_per_s": 2.4, "lifetime_ps": 140, "percent_of_heat": 1.9}], "heat_capacity_weighted_anharmonic_linewidth_percent_of_frequency": 0.72, "cubic_forces_at_classical_thermal_displacements_percent_of_harmonic": 14, "four_phonon_percent_of_heat_carrying_phonons_scattering": 3, "tunnelling_percent_of_conductivity": 2}, "structure": {"cell": {"a": 6.101, "c": 12.155}, "sites": [["Hf", "4d", 0, 0.5, 0.25], ["Zr", "2a", 0, 0, 0], ["Ni", "8i", 0.2383, 0.2383, 0.1342], ["Bi", "4c", 0, 0.5, 0], ["Sb", "4e", 0, 0, 0.2621]], "relaxed_in": "r²SCAN", "starting_structure": "a calculated one from the Open Quantum Materials Database"}, "ground_state": {"method": "r²SCAN", "program": "dft", "energy_above_hull_meV_per_atom": 0, "magnetic_order": "none"}, "notes_on_the_results": {"notes": ["The conductivity would be 3% higher without four-phonon scattering, and unchanged in the relaxation-time approximation.", "Our own correction for the longest sound waves, which phono3py's mesh samples poorly, gives 13% of the conductivity.", "The grains' walls are taken to scatter every phonon. The conductivity in grains includes 0.13 W/(m K) of tunnelling, which was calculated again with the walls' scattering added to the modes' widths. The values by axis within one grain include tunnelling.", "By the fitted force constants, the lowest optical mode at Γ is 74 cm⁻¹, moving the atoms mostly perpendicular to c, with 83% of its kinetic energy on Bi; and the lowest mode of the waves that double the cell, at the zone-boundary point q = (0, 0, 1), is 51 cm⁻¹, moving the atoms mostly perpendicular to c, with 39% of its kinetic energy on Bi, 32% on Hf, 16% on Sb and 13% on Ni. A mode can be low because its atoms are heavy, so these shares needn't show which atom is held most loosely.", "A separate calculation of its harmonic spectrum, by frozen waves, found no imaginary mode at its own wavevectors."]}, "run_times": {"this_property": ["Drawing of randomly displaced supercells: 1 s on 4 vCPUs (AMD EPYC).", "r²SCAN single point, 102 runs: from 15 s (44 atoms, 2×2×2 k-mesh) to 51 s (55 atoms, 16 k-points) on 16 vCPUs (AMD EPYC), summing to 42 min.", "r²SCAN single point, 28 runs (33 atoms): from 35 s (9 k-points) to 57 s (12 k-points) on 4 vCPUs (AMD EPYC), summing to 21 min.", "r²SCAN DFPT permittivity and Born charges with their ground state (11 atoms, 5×5×5 k-mesh, further k-points of its own for the field's response): 44 s on 16 vCPUs (AMD EPYC).", "phono3py and FourPhonon, phonon Boltzmann transport with three-phonon scattering and randomly sampled four-phonon processes, after a fit of force constants to given forces (11 atoms, 810 three-phonon q-points): 4.2 min on 16 vCPUs (AMD EPYC).", "Together these used 14 vCPU-hours."]}}